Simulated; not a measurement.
{"formula": "Cs2Cu2HgCl6", "space_group": "C2/m", "property": "refractive index and optical absorption", "method": {"name": "r²SCAN+rVV10 by independent particles, moved to HSE06's gap, without excitons, local fields, phonons or spin–orbit coupling", "program": "dft", "known_error": "In our tests on 54 crystals with direct gaps over 1.2 eV, it missed the refractive index measured below the gap by 3% on average, while Abbe numbers were about a quarter too high, and absorption near the edge was often only half the measured."}, "notes": ["The onsets share the error of HSE06's gap. In our tests on 80 compounds of Cu or Ag, HSE06 missed the measured gap by 0.35 eV on average, and was usually too narrow.", "The remaining notes are on the crystal's structure and ground state.", "r²SCAN binds monovalent Cu in halides too weakly against divalent Cu and the metal, by 0.3 to 0.5 eV for each Cu atom in our tests against measurement. So it makes the real CuCl, CuBr and CuI unstable, and halides with less Cu too stable.", "r²SCAN+rVV10 puts Cu's and Ag's filled d levels too high, so such a compound's gap is typically 1 to 2 eV too narrow, and can close."], "caution": "Some of these results are doubtful; see the notes after them.", "structure": {"cell": {"a": 12.932, "b": 7.378, "c": 7.439, "beta": 121.05}, "sites": [["Cs", "4i", 0.237, 0, 0.7208], ["Cu", "4i", 0.4365, 0, 0.2978], ["Hg", "2a", 0, 0, 0], ["Cl", "4i", 0.2472, 0, 0.2232], ["Cl", "8j", 0.0217, 0.2463, 0.2785]], "relaxed_in": "r²SCAN+rVV10", "starting_structure": "a calculated one from the Alexandria database"}, "values": {"refractive_index_at_long_wavelengths": 2.09, "electronic_permittivity": 4.39, "refractive_index_at_589_nm": 2.18, "refractive_index_at_589_nm_by_polarisation": {"along b": 2.14, "at 11° from a": 2.18, "at 42° from c": 2.24}, "birefringence_at_long_wavelengths": 0.144, "birefringence_at_589_nm": 0.096, "abbe_number": null, "onset_of_direct_absorption_at_1_per_μm_eV": 1.51, "onset_above_band_gap_eV": 0.21, "onset_of_direct_absorption_at_10_per_μm_eV": 2.41, "direct_absorption_at_589_nm_per_μm": 8.6, "efficiency_of_an_ideal_solar_cell_0.5_μm_thick_by_direct_absorption_percent": 26.5}, "ground_state": {"method": "r²SCAN+rVV10", "program": "dft", "energy_above_hull_meV_per_atom": 32, "magnetic_order": "none"}, "notes_on_the_results": {"notes": ["Every transition is moved up by 1.03 eV, which makes the least direct gap 1.29 eV, as in HSE06. That is also its band gap.", "The transition across r²SCAN+rVV10's least direct gap, at Γ, is forbidden or nearly so: its Kane energy 2|p|²/m is under 0.01 eV. No transition at that point up to 3.0 eV higher has a mean Kane energy of 1 eV.", "Some polarisation reaches 1 per μm at 1.49 eV, and at 1.65 eV all of them do, a spread of 0.16 eV. The first polarisation lies along b and the last nearly perpendicular to the ab plane, 90° apart.", "Up to 8 eV, the mean ε₂, smoothed by 0.1 eV, has peaks of 3.1 at 3.1 eV and 1.8 at 5.4 eV.", "Light of 589 nm lies above the direct gap, so the index there is the real part of a complex one, which we haven't tested and which can change fast with the wavelength. The mean index doesn't rise from 656 nm to 486, where it is 2.23 and 2.16, so it has no Abbe number.", "Sunlight (AM1.5G) offers 36.0 mA/cm² above the band gap of 1.29 eV, of which a film 500 nm thick on a mirror, with no reflection at its front, absorbs 29.0. With only the radiative loss of a perfect absorber with that gap, a film's efficiency would be 26.5%. That is as uncertain as the absorption near the edge.", "The shift exceeds the gap that it corrects, so the strength of the absorption near the edge is uncertain. If p, d or f levels of Hg form a band edge, spin–orbit coupling mixes them, which can brighten a weak or forbidden transition, though not one that parity forbids, and can shrink the spread between polarisations."]}, "run_times": {"this_property": ["HSE06 single point with band energies (11 atoms, 48 k-points, bands at 3 k-points): 38 s on 16 vCPUs (Intel Xeon).", "r²SCAN+rVV10 single point with independent-particle optics (11 atoms, 120 k-points, 60-point k-mesh for the optics, 114 bands, k·p interpolation between the k-points): 18 s on 16 vCPUs (AMD EPYC).", "r²SCAN+rVV10 single point with independent-particle optics (11 atoms, 120 k-points, 1 k-point for the optics, 15 empty bands): 18 s on 16 vCPUs (Intel Xeon).", "Together these used 20 vCPU-minutes."]}}